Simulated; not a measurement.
{"series": "Ions by the loss of X from VX2, in the gas", "what_changes": "the ligand X", "about": "These values are gathered from the members' own records, and the series may have further members that aren't given here. A pair of members is compared in the methods that have both. The methods disagree on it if two put it in opposite orders, each by more than any stated margin, and it's otherwise too close to tell if one is within that margin. Signs are counted likewise. A percentage is null where the mean size is within the margin. Agreement between methods doesn't show that they're right.", "quantities": [{"quantity": "the threshold at 0 K of dissociative attachment, with the electron on what is lost, in eV", "methods_and_checks": ["A threshold is the least energy that an electron has to bring for the parts at rest, with no barrier or resonance calculated, and a negative one means that the step gives out energy. Single points in PySCF, in a triple-zeta basis with diffuse functions (quadruple zeta for CCSD(T)), on ωB97X-D3(BJ) structures, with a shared spin–orbit shift and, unless the value is vertical, zero-point energy. A member may never have been made. Each ion has the lowest form that any start reached. Other isomers weren't searched for, and may lie lower. Thresholds of attachment aren't checked against measurements."], "members": [{"member": "e⁻ + VCp2 → VCp + Cp⁻ (X = Cp)", "ωB97M-V": 3.34, "PBE0-D3(BJ)": 3.23, "r²SCAN-D4": 3.29, "B2GP-PLYP-D3(BJ)": 3.3}, {"member": "e⁻ + VH2 → VH + H⁻ (X = H)", "ωB97M-V": 1.78, "PBE0-D3(BJ)": 1.74, "r²SCAN-D4": 1.72, "B2GP-PLYP-D3(BJ)": 1.92, "CCSD(T)": 1.82}, {"member": "e⁻ + VMe2 → VMe + CH3⁻ (X = Me)", "ωB97M-V": 2.41, "PBE0-D3(BJ)": 2.42, "r²SCAN-D4": 2.41, "B2GP-PLYP-D3(BJ)": 2.44, "CCSD(T)": 2.49}, {"member": "e⁻ + VCl2 → VCl + Cl⁻ (X = Cl)", "ωB97M-V": 1.15, "PBE0-D3(BJ)": 1.19, "r²SCAN-D4": 1.18, "B2GP-PLYP-D3(BJ)": 1.28, "CCSD(T)": 1.46}, {"member": "e⁻ + VBr2 → VBr + Br⁻ (X = Br)", "ωB97M-V": 0.75, "PBE0-D3(BJ)": 0.79, "r²SCAN-D4": 0.8, "B2GP-PLYP-D3(BJ)": 0.91, "CCSD(T)": 1.01}, {"member": "e⁻ + VI2 → VI + I⁻ (X = I)", "ωB97M-V": 0.24, "PBE0-D3(BJ)": 0.31, "r²SCAN-D4": 0.32, "B2GP-PLYP-D3(BJ)": 0.48, "CCSD(T)": 0.48}, {"member": "e⁻ + V(NH2)2 → V(NH2) + NH2⁻ (X = NH2, amido)", "ωB97M-V": 3.06, "PBE0-D3(BJ)": 3.05, "r²SCAN-D4": 3.09, "B2GP-PLYP-D3(BJ)": 3.12, "CCSD(T)": 3.18}, {"member": "e⁻ + V(NMe2)2 → V(NMe2) + NMe2⁻ (X = NMe2, dimethylamido)", "ωB97M-V": 2.7, "PBE0-D3(BJ)": 2.67, "r²SCAN-D4": 2.71, "B2GP-PLYP-D3(BJ)": 2.81, "CCSD(T)": 2.99}, {"member": "e⁻ + V(NEtMe)2 → V(NEtMe) + NEtMe⁻ (X = NEtMe, ethylmethylamido)", "note": "V(NEtMe)2 has 2 further V–C contacts at a bonding distance (2.55 Å).", "ωB97M-V": 2.72, "PBE0-D3(BJ)": 2.58, "r²SCAN-D4": 2.51, "B2GP-PLYP-D3(BJ)": 2.76}, {"member": "e⁻ + V(OH)2 → V(OH) + OH⁻ (X = OH, hydroxo)", "ωB97M-V": 3.43, "PBE0-D3(BJ)": 3.43, "r²SCAN-D4": 3.44, "B2GP-PLYP-D3(BJ)": 3.53, "CCSD(T)": 3.64}, {"member": "e⁻ + V(OMe)2 → V(OMe) + OCH3⁻ (X = OMe, methoxo)", "ωB97M-V": 3.26, "PBE0-D3(BJ)": 3.23, "r²SCAN-D4": 3.24, "B2GP-PLYP-D3(BJ)": 3.45, "CCSD(T)": 3.56}, {"member": "e⁻ + V(OiPr)2 → V(OiPr) + OiPr⁻ (X = OiPr, isopropoxo)", "ωB97M-V": 3.08, "PBE0-D3(BJ)": 3.06, "r²SCAN-D4": 3.03, "B2GP-PLYP-D3(BJ)": 3.26}, {"member": "e⁻ + V(SH)2 → V(SH) + SH⁻ (X = SH, sulfanyl)", "ωB97M-V": 1.16, "PBE0-D3(BJ)": 1.12, "r²SCAN-D4": 1.12, "B2GP-PLYP-D3(BJ)": 1.34, "CCSD(T)": 1.31}], "agreement": {"margin": 0.05, "all methods": {"on_each_member's_sign": {"agree": 13, "disagree": 0}, "on_each_pair's_order": {"agree": 73, "disagree": 3, "too_close_to_tell": 2}}, "PBE0-D3(BJ) against ωB97M-V": {"on_each_member's_sign": {"agree": 13, "disagree": 0}, "on_each_pair's_order": {"agree": 74, "disagree": 0, "too_close_to_tell": 4}, "mean_difference": -0.02, "mean_absolute_difference_as_percent_of_the_mean_size": 2.0, "mean_absolute_difference_in_changes_between_members_as_percent_of_their_mean_size": 5.2}, "r²SCAN-D4 against ωB97M-V": {"on_each_member's_sign": {"agree": 13, "disagree": 0}, "on_each_pair's_order": {"agree": 74, "disagree": 0, "too_close_to_tell": 4}, "mean_difference": -0.0169, "mean_absolute_difference_as_percent_of_the_mean_size": 2.2, "mean_absolute_difference_in_changes_between_members_as_percent_of_their_mean_size": 6.1}, "B2GP-PLYP-D3(BJ) against ωB97M-V": {"on_each_member's_sign": {"agree": 13, "disagree": 0}, "on_each_pair's_order": {"agree": 73, "disagree": 1, "too_close_to_tell": 4}, "mean_difference": 0.117, "mean_absolute_difference_as_percent_of_the_mean_size": 5.5, "mean_absolute_difference_in_changes_between_members_as_percent_of_their_mean_size": 7.2}, "CCSD(T) against ωB97M-V": {"on_each_member's_sign": {"agree": 10, "disagree": 0}, "on_each_pair's_order": {"agree": 44, "disagree": 0, "too_close_to_tell": 1}, "mean_difference": 0.2, "mean_absolute_difference_as_percent_of_the_mean_size": 10.0, "mean_absolute_difference_in_changes_between_members_as_percent_of_their_mean_size": 8.5}}}, {"quantity": "the threshold at 0 K of dissociative ionisation, in eV", "methods_and_checks": ["A threshold is the least energy that an electron has to bring for the parts at rest, with no barrier or resonance calculated, and a negative one means that the step gives out energy. Single points in PySCF, in a triple-zeta basis with diffuse functions (quadruple zeta for CCSD(T)), on ωB97X-D3(BJ) structures, with a shared spin–orbit shift and, unless the value is vertical, zero-point energy. A member may never have been made. Each ion has the lowest form that any start reached. Other isomers weren't searched for, and may lie lower. The check that follows covers only the members that are marked as within it. On 16 measured thresholds of dissociative ionisation (of halomethanes, three hydrides and three carbonyls), ωB97M-V is off by a mean of 0.25 eV (2.1%), which passes the limit of 3% that was set beforehand, as do its trends."], "members": [{"member": "e⁻ + VCp2 → VCp⁺ + Cp + 2 e⁻ (X = Cp)", "ωB97M-V": 10.66, "PBE0-D3(BJ)": 10.6, "r²SCAN-D4": 10.66, "B2GP-PLYP-D3(BJ)": 10.76}, {"member": "e⁻ + VH2 → VH⁺ + H + 2 e⁻ (X = H)", "ωB97M-V": 9.48, "PBE0-D3(BJ)": 9.45, "r²SCAN-D4": 9.65, "B2GP-PLYP-D3(BJ)": 9.32, "CCSD(T)": 9.5}, {"member": "e⁻ + VMe2 → VMe⁺ + CH3 + 2 e⁻ (X = Me)", "note": "VMe⁺ keeps 1 imaginary mode, of up to 370i cm⁻¹, which pushing the atoms that way didn't remove.", "ωB97M-V": 9.14, "PBE0-D3(BJ)": 9.18, "r²SCAN-D4": 9.24, "B2GP-PLYP-D3(BJ)": 9.05, "CCSD(T)": 9.28}, {"member": "e⁻ + VCl2 → VCl⁺ + Cl + 2 e⁻ (X = Cl)", "ωB97M-V": 12.13, "PBE0-D3(BJ)": 12.2, "r²SCAN-D4": 12.32, "B2GP-PLYP-D3(BJ)": 12.16, "CCSD(T)": 12.34}, {"member": "e⁻ + VBr2 → VBr⁺ + Br + 2 e⁻ (X = Br)", "note": "In r²SCAN-D4, VBr⁺ slid away from the electronic state that it started in.", "ωB97M-V": 11.36, "PBE0-D3(BJ)": 11.5, "r²SCAN-D4": 11.53, "B2GP-PLYP-D3(BJ)": 11.46, "CCSD(T)": 11.62}, {"member": "e⁻ + VI2 → VI⁺ + I + 2 e⁻ (X = I)", "note": "The spin–orbit shift, which is only rough for a transition metal's ions, is 0.32 eV for this value.", "ωB97M-V": 10.47, "PBE0-D3(BJ)": 10.55, "r²SCAN-D4": 10.57, "B2GP-PLYP-D3(BJ)": 10.54, "CCSD(T)": 10.57}, {"member": "e⁻ + V(NH2)2 → V(NH2)⁺ + NH2 + 2 e⁻ (X = NH2, amido)", "ωB97M-V": 10.21, "PBE0-D3(BJ)": 10.22, "r²SCAN-D4": 10.32, "B2GP-PLYP-D3(BJ)": 10.24, "CCSD(T)": 10.46}, {"member": "e⁻ + V(NMe2)2 → V(NMe2)⁺ + NMe2 + 2 e⁻ (X = NMe2, dimethylamido)", "note": "ωB97M-V is 0.39 eV from CCSD(T) for this value, so the main value is unsure.", "ωB97M-V": 9.24, "PBE0-D3(BJ)": 9.24, "r²SCAN-D4": 9.3, "B2GP-PLYP-D3(BJ)": 9.33, "CCSD(T)": 9.62}, {"member": "e⁻ + V(NEtMe)2 → V(NEtMe)⁺ (rearranged) + NEtMe + 2 e⁻ (X = NEtMe, ethylmethylamido)", "note": "V(NEtMe)2 has 2 further V–C contacts at a bonding distance (2.55 Å). V(NEtMe)⁺ has 1 new V–C contact at a bonding distance (2.46 Å). So this value isn't comparable with an intact ion's.", "ωB97M-V": 9.05, "PBE0-D3(BJ)": 8.94, "r²SCAN-D4": 8.9, "B2GP-PLYP-D3(BJ)": 9.07}, {"member": "e⁻ + V(OH)2 → V(OH)⁺ + OH + 2 e⁻ (X = OH, hydroxo)", "ωB97M-V": 11.86, "PBE0-D3(BJ)": 11.88, "r²SCAN-D4": 12.0, "B2GP-PLYP-D3(BJ)": 11.99, "CCSD(T)": 12.2}, {"member": "e⁻ + V(OMe)2 → V(OMe)⁺ + OCH3 + 2 e⁻ (X = OMe, methoxo)", "ωB97M-V": 11.13, "PBE0-D3(BJ)": 11.1, "r²SCAN-D4": 11.13, "B2GP-PLYP-D3(BJ)": 11.29, "CCSD(T)": 11.46}, {"member": "e⁻ + V(OiPr)2 → V(OiPr)⁺ + OiPr + 2 e⁻ (X = OiPr, isopropoxo)", "ωB97M-V": 11.09, "PBE0-D3(BJ)": 11.03, "r²SCAN-D4": 11.04, "B2GP-PLYP-D3(BJ)": 11.24}, {"member": "e⁻ + V(SH)2 → V(SH)⁺ + SH + 2 e⁻ (X = SH, sulfanyl)", "ωB97M-V": 10.43, "PBE0-D3(BJ)": 10.41, "r²SCAN-D4": 10.45, "B2GP-PLYP-D3(BJ)": 10.42, "CCSD(T)": 10.55}], "agreement": {"margin": 0.05, "all methods": {"on_each_member's_sign": {"agree": 13, "disagree": 0}, "on_each_pair's_order": {"agree": 73, "disagree": 1, "too_close_to_tell": 4}}, "PBE0-D3(BJ) against ωB97M-V": {"on_each_member's_sign": {"agree": 13, "disagree": 0}, "on_each_pair's_order": {"agree": 75, "disagree": 0, "too_close_to_tell": 3}, "mean_difference": 0.00385, "mean_absolute_difference_as_percent_of_the_mean_size": 0.5, "mean_absolute_difference_in_changes_between_members_as_percent_of_their_mean_size": 6.4}, "r²SCAN-D4 against ωB97M-V": {"on_each_member's_sign": {"agree": 13, "disagree": 0}, "on_each_pair's_order": {"agree": 76, "disagree": 0, "too_close_to_tell": 2}, "mean_difference": 0.0662, "mean_absolute_difference_as_percent_of_the_mean_size": 0.9, "mean_absolute_difference_in_changes_between_members_as_percent_of_their_mean_size": 9.4}, "B2GP-PLYP-D3(BJ) against ωB97M-V": {"on_each_member's_sign": {"agree": 13, "disagree": 0}, "on_each_pair's_order": {"agree": 74, "disagree": 0, "too_close_to_tell": 4}, "mean_difference": 0.0477, "mean_absolute_difference_as_percent_of_the_mean_size": 0.8, "mean_absolute_difference_in_changes_between_members_as_percent_of_their_mean_size": 8.7}, "CCSD(T) against ωB97M-V": {"on_each_member's_sign": {"agree": 10, "disagree": 0}, "on_each_pair's_order": {"agree": 43, "disagree": 1, "too_close_to_tell": 1}, "mean_difference": 0.215, "mean_absolute_difference_as_percent_of_the_mean_size": 2.0, "mean_absolute_difference_in_changes_between_members_as_percent_of_their_mean_size": 11.1}}}, {"quantity": "the threshold at 0 K of dissociative attachment, with the electron on what remains, in eV", "methods_and_checks": ["A threshold is the least energy that an electron has to bring for the parts at rest, with no barrier or resonance calculated, and a negative one means that the step gives out energy. Single points in PySCF, in a triple-zeta basis with diffuse functions (quadruple zeta for CCSD(T)), on ωB97X-D3(BJ) structures, with a shared spin–orbit shift and, unless the value is vertical, zero-point energy. A member may never have been made. Each ion has the lowest form that any start reached. Other isomers weren't searched for, and may lie lower. Thresholds of attachment aren't checked against measurements."], "members": [{"member": "e⁻ + VCp2 → VCp⁻ + Cp (X = Cp)", "note": "The methods disagree on the spin of VCp⁻: in CCSD(T) the quartet, at the neutral's structure, is 0.18 eV below the relaxed sextet that is given, in electronic energy. The methods disagree on the spin of VCp⁻: the quartet is lower in ωB97M-V, by up to 0.10 eV. The relaxed VCp⁻ is taken as the sextet in every method.", "ωB97M-V": 4.75, "PBE0-D3(BJ)": 4.56, "r²SCAN-D4": 4.4, "B2GP-PLYP-D3(BJ)": 4.78}, {"member": "e⁻ + VH2 → VH⁻ + H (X = H)", "ωB97M-V": 1.98, "PBE0-D3(BJ)": 1.87, "r²SCAN-D4": 1.96, "B2GP-PLYP-D3(BJ)": 1.91, "CCSD(T)": 1.85}, {"member": "e⁻ + VMe2 → VMe⁻ + CH3 (X = Me)", "ωB97M-V": 1.81, "PBE0-D3(BJ)": 1.87, "r²SCAN-D4": 1.82, "B2GP-PLYP-D3(BJ)": 1.78, "CCSD(T)": 1.76}, {"member": "e⁻ + VCl2 → VCl⁻ + Cl (X = Cl)", "ωB97M-V": 3.57, "PBE0-D3(BJ)": 3.76, "r²SCAN-D4": 3.89, "B2GP-PLYP-D3(BJ)": 3.65, "CCSD(T)": 3.69}, {"member": "e⁻ + VBr2 → VBr⁻ + Br (X = Br)", "note": "The methods disagree on the spin of VBr⁻: the sextet is lower in PBE0-D3(BJ) and r²SCAN-D4, by up to 0.15 eV. The relaxed VBr⁻ is taken as the quartet in every method.", "ωB97M-V": 2.77, "PBE0-D3(BJ)": 3.05, "r²SCAN-D4": 3.21, "B2GP-PLYP-D3(BJ)": 2.96, "CCSD(T)": 2.96}, {"member": "e⁻ + VI2 → VI⁻ + I (X = I)", "note": "The methods disagree on the spin of VI⁻: the sextet is lower in PBE0-D3(BJ) and r²SCAN-D4, by up to 0.22 eV. The relaxed VI⁻ is taken as the quartet in every method.", "ωB97M-V": 1.89, "PBE0-D3(BJ)": 2.21, "r²SCAN-D4": 2.34, "B2GP-PLYP-D3(BJ)": 2.14, "CCSD(T)": 2.04}, {"member": "e⁻ + V(NH2)2 → V(NH2)⁻ + NH2 (X = NH2, amido)", "ωB97M-V": 3.12, "PBE0-D3(BJ)": 3.15, "r²SCAN-D4": 3.25, "B2GP-PLYP-D3(BJ)": 3.19, "CCSD(T)": 3.17}, {"member": "e⁻ + V(NMe2)2 → V(NMe2)⁻ + NMe2 (X = NMe2, dimethylamido)", "ωB97M-V": 2.51, "PBE0-D3(BJ)": 2.63, "r²SCAN-D4": 2.74, "B2GP-PLYP-D3(BJ)": 2.71, "CCSD(T)": 2.77}, {"member": "e⁻ + V(NEtMe)2 → V(NEtMe)⁻ + NEtMe (X = NEtMe, ethylmethylamido)", "note": "V(NEtMe)2 has 2 further V–C contacts at a bonding distance (2.55 Å).", "ωB97M-V": 2.63, "PBE0-D3(BJ)": 2.65, "r²SCAN-D4": 2.66, "B2GP-PLYP-D3(BJ)": 2.76}, {"member": "e⁻ + V(OH)2 → V(OH)⁻ + OH (X = OH, hydroxo)", "ωB97M-V": 4.38, "PBE0-D3(BJ)": 4.43, "r²SCAN-D4": 4.54, "B2GP-PLYP-D3(BJ)": 4.56, "CCSD(T)": 4.56}, {"member": "e⁻ + V(OMe)2 → V(OMe)⁻ + OCH3 (X = OMe, methoxo)", "ωB97M-V": 3.98, "PBE0-D3(BJ)": 4.07, "r²SCAN-D4": 4.16, "B2GP-PLYP-D3(BJ)": 4.27, "CCSD(T)": 4.27}, {"member": "e⁻ + V(OiPr)2 → V(OiPr)⁻ + OiPr (X = OiPr, isopropoxo)", "ωB97M-V": 4.01, "PBE0-D3(BJ)": 4.12, "r²SCAN-D4": 4.2, "B2GP-PLYP-D3(BJ)": 4.31}, {"member": "e⁻ + V(SH)2 → V(SH)⁻ + SH (X = SH, sulfanyl)", "ωB97M-V": 2.4, "PBE0-D3(BJ)": 2.54, "r²SCAN-D4": 2.62, "B2GP-PLYP-D3(BJ)": 2.47, "CCSD(T)": 2.44}], "agreement": {"margin": 0.05, "all methods": {"on_each_member's_sign": {"agree": 13, "disagree": 0}, "on_each_pair's_order": {"agree": 71, "disagree": 3, "too_close_to_tell": 4}}, "PBE0-D3(BJ) against ωB97M-V": {"on_each_member's_sign": {"agree": 13, "disagree": 0}, "on_each_pair's_order": {"agree": 74, "disagree": 1, "too_close_to_tell": 3}, "mean_difference": 0.0854, "mean_absolute_difference_as_percent_of_the_mean_size": 4.3, "mean_absolute_difference_in_changes_between_members_as_percent_of_their_mean_size": 13.6}, "r²SCAN-D4 against ωB97M-V": {"on_each_member's_sign": {"agree": 13, "disagree": 0}, "on_each_pair's_order": {"agree": 72, "disagree": 3, "too_close_to_tell": 3}, "mean_difference": 0.153, "mean_absolute_difference_as_percent_of_the_mean_size": 6.9, "mean_absolute_difference_in_changes_between_members_as_percent_of_their_mean_size": 20.1}, "B2GP-PLYP-D3(BJ) against ωB97M-V": {"on_each_member's_sign": {"agree": 13, "disagree": 0}, "on_each_pair's_order": {"agree": 75, "disagree": 1, "too_close_to_tell": 2}, "mean_difference": 0.13, "mean_absolute_difference_as_percent_of_the_mean_size": 4.7, "mean_absolute_difference_in_changes_between_members_as_percent_of_their_mean_size": 11.9}, "CCSD(T) against ωB97M-V": {"on_each_member's_sign": {"agree": 10, "disagree": 0}, "on_each_pair's_order": {"agree": 44, "disagree": 1}, "mean_difference": 0.11, "mean_absolute_difference_as_percent_of_the_mean_size": 5.1, "mean_absolute_difference_in_changes_between_members_as_percent_of_their_mean_size": 14.8}}}]}